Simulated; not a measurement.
{"formula": "Bi4Ge3O12", "space_group": "I-43d", "property": "relaxed structure and ground state", "method": {"name": "RPBE", "program": "dft", "in_general": "The crystal is relaxed with density functional theory in a plane-wave PAW code, using RPBE, a GGA functional, with spin. DFT starts from a learned potential's guess (PET-MAD or PET-OMat) where that lies near the starting structure, and from the starting structure too where the guess goes far. A few collinear magnetic orders are tried wherever a moment survives, and the relaxation keeps the starting symmetry unless such an order lowers it. All this is at 0 K, for perfectly ordered crystals, without zero-point energy, spin–orbit coupling, a Hubbard U or long-range dispersion forces.", "caveats": ["Spin–orbit coupling, which is left out, may narrow this gap. In our tests on 266 insulators with bismuth, pooled over methods from PBE and r²SCAN to hybrids and G₀W₀, it took 0.45 eV off the gap in the median, and up to 1.7."]}, "structure": {"cell": {"a": 10.908}, "sites": [["Bi", "16c", 0.0932, 0.0932, 0.0932], ["Ge", "12a", 0.375, 0, 0.25], ["O", "48e", 0.0401, 0.1223, 0.681]], "relaxed_in": "RPBE", "starting_structure": "a measured one from the Crystallography Open Database", "before_relaxation": {"space_group": "I-43d", "cell": {"a": 10.524}, "sites": [["Bi", "16c", 0.0875, 0.0875, 0.0875], ["Ge", "12a", 0.375, 0, 0.25], ["O", "48e", 0.0377, 0.1233, 0.6805]]}}, "values": {"volume_Å3_per_atom": 17.08, "density_g_per_cm3": 6.38, "formation_energy_eV_per_atom": -1.336, "band_gap_eV": 3.49, "least_direct_gap_eV": 3.56, "magnetic_order": "none"}, "measured": ["Measured at an unlisted temperature: a = 10.524 Å (Kristallografiya 35, 361, 1990; COD 1536787). The relaxed volume is 11.3% larger. In the measured cell, the relaxed fractional coordinates put every atom within 0.11 Å of its measured place."], "notes_on_the_results": {"notes": ["Relaxed Bi₄Ge₃O₁₂: space group I-43d, 38 atoms in the primitive cell, 17.08 Å³ per atom, 6.38 g/cm³", "Neighbours: Bi has 6 O (3 at 2.20 and 3 at 2.74 Å) [BiO₃ trigonal pyramid]. Ge has 4 O at 1.79 Å [GeO₄ tetrahedron, angles 106 to 118°]. O has 1 Ge at 1.79 Å and 2 Bi at 2.20 and 2.74 Å. The shortest Bi–Ge distance is 3.66 Å and Bi–Bi 3.98 Å.", "Formation energy: −1.336 eV per atom, from rhombohedral Bi (space group R-3m), Ge (space group Fd-3m) and O₂ molecules.", "Magnetism: no moments survive from a start with parallel spins.", "Band gap (RPBE): 3.49 eV, indirect, from H to a point near k = (0.53, 0, 0). At their nearest, the two edges' k-points lie 0.27 Å⁻¹ apart. The least direct gap is 3.56 eV, at a point near k = (0.76, 0, 0). Spin–orbit coupling, which is left out, may narrow this gap. In our tests on 266 insulators with bismuth, pooled over methods from PBE and r²SCAN to hybrids and G₀W₀, it took 0.45 eV off the gap in the median, and up to 1.7. Here k is in the reciprocal axes of the conventional cell."]}, "run_times": {"this_calculation": ["The learned potential PET-MAD, first guess at the structure, which DFT may not use (38 atoms): 11 s on 4 vCPUs (AMD EPYC).", "RPBE single point, 2 runs (38 atoms): 37 s (4×4×4 k-mesh) and 68 s (3×3×3 k-mesh, spin-polarised) on 4 vCPUs (Intel Xeon).", "RPBE relaxation (38 atoms, 3×3×3 k-mesh, 9 steps): 3.9 min on 4 vCPUs (Intel Xeon).", "RPBE single point with band energies, 2 runs (38 atoms, 3×3×3 k-mesh, bands at 23 k-points): 24 to 43 s each on 16 vCPUs.", "RPBE single point with band energies (38 atoms, 3×3×3 k-mesh, bands at 7 k-points): 55 s on 4 vCPUs (Intel Xeon).", "Together these used 45 vCPU-minutes."]}}